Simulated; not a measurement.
{"formula": "C8H16CdCl4N6", "space_group": "P-1", "property": "effective masses", "method": {"name": "r²SCAN+rVV10 without spin–orbit coupling or phonons, as the bare bands' conductivity masses, averaged over each edge's carriers at 300 K", "program": "The DFT code and BoltzTraP2 26.3.1"}, "notes": ["A carrier's mass is the harmonic mean over directions.", "The distance to the next band is the least at one k-point, among the states within 0.1 eV of the edge.", "A density-of-states mass gives the effective density of states at 300 K, and can lie under the conductivity mass where a band isn't parabolic.", "Values are capped at 50 mₑ. A heavier mass is only rough, and the interpolation's noise can make it far too light.", "Coordinates of k are in the reciprocal axes of the conventional cell.", "The remaining notes are on the crystal's structure and ground state.", "In a crystal of molecules, the gap in r²SCAN+rVV10 was typically 35 to 45% narrower than by G₀W₀ in our tests."], "structure": {"cell": {"a": 7.86, "b": 9.47, "c": 9.697, "alpha": 98.08, "beta": 97.48, "gamma": 96.61}, "sites": [["Cd", "2i", 0.0837, 0.1644, 0.136], ["C", "2i", 0.1642, 0.4666, 0.6433], ["C", "2i", 0.1736, 0.3097, 0.6234], ["C", "2i", 0.3204, 0.1094, 0.6819], ["C", "2i", 0.3423, 0.716, 0.3243], ["C", "2i", 0.403, 0.3429, 0.8347], ["C", "2i", 0.4502, 0.7306, 0.1003], ["C", "2i", 0.4843, 0.3089, 0.5978], ["C", "2i", 0.4967, 0.0599, 0.7148], ["N", "2i", 0.0959, 0.5386, 0.747], ["N", "2i", 0.0949, 0.6739, 0.7248], ["N", "2i", 0.1624, 0.6848, 0.611], ["N", "2i", 0.2068, 0.5576, 0.5575], ["N", "2i", 0.3451, 0.2702, 0.6843], ["N", "2i", 0.3771, 0.8114, 0.2176], ["H", "2i", 0.0504, 0.5025, 0.8331], ["H", "2i", 0.0757, 0.254, 0.6742], ["H", "2i", 0.1532, 0.2655, 0.5115], ["H", "2i", 0.2377, 0.0889, 0.7605], ["H", "2i", 0.2528, 0.0598, 0.578], ["H", "2i", 0.2699, 0.615, 0.2678], ["H", "2i", 0.2619, 0.8437, 0.1771], ["H", "2i", 0.2648, 0.7694, 0.3954], ["H", "2i", 0.2921, 0.3318, 0.8912], ["H", "2i", 0.3454, 0.6524, 0.0395], ["H", "2i", 0.4461, 0.4558, 0.8302], ["H", "2i", 0.4472, 0.2437, 0.4938], ["H", "2i", 0.4525, 0.9865, 0.378], ["H", "2i", 0.4947, 0.8074, 0.0348], ["H", "2i", 0.4935, 0.9824, 0.7879], ["H", "2i", 0.4868, 0.4221, 0.5877], ["Cl", "2i", 0.0053, 0.6805, 0.0577], ["Cl", "2i", 0.1104, 0.0178, 0.3358], ["Cl", "2i", 0.2292, 0.9843, 0.9745], ["Cl", "2i", 0.3649, 0.3352, 0.2245]], "relaxed_in": "r²SCAN+rVV10", "starting_structure": "a measured one from the Crystallography Open Database"}, "values": {"electron_mass_mₑ": 39, "electron_masses_by_direction_mₑ": {"at 3° from a": 16, "normal to the ab plane": "over 50", "at 9° from the normal to the ac plane": "over 50"}, "electron_density_of_states_mass_mₑ": 11, "effective_density_of_conduction_states_at_300_K_per_cm3": 9.8e+20, "conduction_bottom_at": "zone-boundary point k = (0.5, 0, 0)", "distance_to_the_next_conduction_band_eV": 0.22, "hole_mass_mₑ": 21, "hole_masses_by_direction_mₑ": {"at 2° from [01−1]": 7.9, "at 12° from [011]": "over 50", "at 2° from a": "over 50"}, "hole_density_of_states_mass_mₑ": 16, "effective_density_of_valence_states_at_300_K_per_cm3": 1.6e+21, "valence_top_at": "near k = (0.39, 0.29, 0.36)", "distance_to_the_next_valence_band_eV": 0.0}, "ground_state": {"method": "r²SCAN+rVV10", "program": "dft", "energy_above_hull_meV_per_atom": 243, "magnetic_order": "none"}, "notes_on_the_results": {"notes": ["Electrons, whose edge lies at the zone-boundary point k = (0.5, 0, 0): 16.1 mₑ at 3° from a, 120 normal to the ab plane and 170 at 9° from the normal to the ac plane, with a harmonic mean of 39.3. Their density-of-states mass, with all bands and valleys, is 11.5 mₑ. At the edge's own wavevector, the next band lies 0.29 eV higher. Among the states within 0.1 eV of the edge, that vertical distance falls to about 0.22 eV.", "Holes, whose edge lies at a point near k = (0.39, 0.29, 0.36): 7.89 mₑ at 2° from [01−1], 81 at 12° from [011] and 190 at 2° from a, with a harmonic mean of 20.8. Their density-of-states mass, with all bands and valleys, is 16.2 mₑ. At the edge's own wavevector, the next band lies 0.14 eV lower. Among the states within 0.1 eV of the edge, that vertical distance falls to zero."], "on_the_method": {"known_error": "We have no test on crystals of molecules or on bands as narrow as its electrons' and holes', whose masses depend strongly on the functional, and whose real carriers often hop as small polarons."}}, "run_times": {"this_property": ["r²SCAN+rVV10 single point with band energies, 6 runs (70 atoms, 18 k-points): from 14 s (bands at 1 k-point) to 3.1 min (bands at 320 k-points) on 16 vCPUs (Intel Xeon), summing to 10 min.", "BoltzTraP2, band interpolation and Boltzmann transport (70 atoms, 12 bands, 578 irreducible k-points): 8 s on 4 vCPUs (AMD EPYC).", "Together these used 2.7 vCPU-hours."]}}